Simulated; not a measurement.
{"formula": "ZrTi2Ni4As4", "space_group": "Pm", "property": "Seebeck coefficient against doping and temperature", "of": {"carriers": "holes"}, "method": {"name": "Boltzmann equation at a constant relaxation time, on HSE06's bands with spin–orbit coupling, as our own script fitted them to its levels and r²SCAN's", "program": "The DFT code and BoltzTraP2 26.3.1", "known_error": "In our tests on five undoped semimetals at 300 K, it had the wrong sign in two, and missed the measured coefficients by 8 to 79 μV/K, while it gave another, Fe₂VAl, a false gap of about 1 eV. In later tests with the DFT code on ScAs and WSi₂, whose bands overlap by over 1 eV, it had the right signs, and missed their small coefficients by up to 7 μV/K. Our only test on a doped crystal whose bands overlap by over 0.1 eV in r²SCAN was Cu₃SbSe₄, which is really a semiconductor, and there it missed measured coefficients by up to 370 μV/K."}, "notes": ["BoltzTraP2 interpolated the bands from 646 k-points that symmetry leaves distinct, and misses further points near the edges by about 4 meV.", "Each mass is that of one parabolic band with as many holes and the same conductivity or Seebeck coefficient. Those are of the holes alone, and count the undoped crystal's own among them.", "The values without an axis are for grains of all orientations side by side. In so low a symmetry the axes are the conductivity's principal ones, which are found anew at each doping and temperature.", "While one sign of carrier conducts, the coefficient depends on how the relaxation time changes with energy, and not on its length. The second set of values has scattering in proportion to the density of states, which in doped crystals missed measurements by more, nearly always falling short, and sometimes had the wrong sign. Among undoped semimetals it had the measured sign in CoSi, NbP, NbAs, TaAs and ScAs, but on r²SCAN's bands not in Fe₂VAl.", "Doping only moves the Fermi level in the static crystal's bands, which is crude at 10²¹ per cm³. Phonon drag and polarons are left out, and whether the crystal can be so doped or so heated isn't calculated."], "caution": "Some of these results are doubtful; see the notes after them.", "structure": {"cell": {"a": 6.22, "b": 3.734, "c": 7.109, "beta": 89.92}, "sites": [["Zr", "1a", 0, 0, 0], ["Ti", "1b", 0.0596, 0.5, 0.3778], ["Ti", "1b", 0.5481, 0.5, 0.504], ["Ni", "1a", 0.3826, 0, 0.2506], ["Ni", "1a", 0.8928, 0, 0.6283], ["Ni", "1b", 0.1497, 0.5, 0.7438], ["Ni", "1b", 0.6725, 0.5, 0.131], ["As", "1a", 0.2766, 0, 0.5785], ["As", "1a", 0.7647, 0, 0.3203], ["As", "1b", 0.3024, 0.5, 0.0635], ["As", "1b", 0.7534, 0.5, 0.8044]], "relaxed_in": "r²SCAN", "starting_structure": "a calculated one from the Open Quantum Materials Database"}, "values": {"net_doping_per_cm3": [1e+18, 1e+19, 1e+20, 1e+21], "seebeck_coefficient_microvolt_per_K": {"300 K": [0, 0, 6, 20], "600 K": [1, 1, 7, 31], "900 K": [3, 3, 7, 30]}, "seebeck_coefficient_with_scattering_by_density_of_states_microvolt_per_K": {"300 K": [11, 12, 13, 4], "600 K": [19, 19, 19, 13], "900 K": [27, 27, 26, 17]}, "seebeck_coefficient_by_axis_microvolt_per_K": {"best conducting": {"300 K": [20, 20, 25, 28], "600 K": [35, 35, 40, 49], "900 K": [46, 46, 49, 55]}, "second": {"300 K": [-20, -20, -16, 0], "600 K": [-35, -35, -32, -8], "900 K": [-47, -47, -45, -19]}, "third": {"300 K": [-10, -10, -4, 17], "600 K": [-19, -18, -12, 18], "900 K": [-26, -25, -21, 6]}}, "conductivity_over_relaxation_time_1e18_per_ohm_m_s": {"300 K": [22, 22, 23, 32], "600 K": [25, 25, 25, 32], "900 K": [28, 28, 29, 33]}, "conductivity_over_relaxation_time_by_axis_1e18_per_ohm_m_s": {"best conducting": {"300 K": [31, 31, 32, 59], "600 K": [36, 36, 37, 59], "900 K": [42, 42, 43, 60]}, "second": {"300 K": [24, 24, 23, 23], "600 K": [26, 26, 25, 22], "900 K": [28, 28, 27, 23]}, "third": {"300 K": [12, 12, 12, 16], "600 K": [14, 14, 14, 15], "900 K": [16, 16, 15, 16]}}, "undoped_seebeck_coefficient_microvolt_per_K": {"300 K": 0, "600 K": 1, "900 K": 3}, "undoped_seebeck_coefficient_with_scattering_by_density_of_states_microvolt_per_K": {"300 K": 11, "600 K": 19, "900 K": 27}, "undoped_seebeck_coefficient_by_axis_microvolt_per_K": {"best conducting": {"300 K": 20, "600 K": 35, "900 K": 46}, "second": {"300 K": -20, "600 K": -35, "900 K": -47}, "third": {"300 K": -10, "600 K": -19, "900 K": -26}}, "undoped_conductivity_over_relaxation_time_1e18_per_ohm_m_s": {"300 K": 22, "600 K": 25, "900 K": 28}, "undoped_conductivity_over_relaxation_time_by_axis_1e18_per_ohm_m_s": {"best conducting": {"300 K": 31, "600 K": 36, "900 K": 42}, "second": {"300 K": 24, "600 K": 26, "900 K": 28}, "third": {"300 K": 12, "600 K": 14, "900 K": 16}}, "undoped_carriers_of_each_sign_per_cm3": {"300 K": 2.9e+20, "600 K": 3.7e+20, "900 K": 5.2e+20}, "fermi_level_below_the_valence_band_top_eV": {"300 K": [0.2, 0.21, 0.22, 0.36], "600 K": [0.21, 0.21, 0.22, 0.36], "900 K": [0.22, 0.23, 0.24, 0.35]}, "conductivity_mass_in_electron_masses": {"300 K": [0.68, 0.68, 0.7, 0.94], "600 K": [0.77, 0.77, 0.79, 1.0], "900 K": [0.91, 0.91, 0.93, 1.1]}, "seebeck_mass_in_electron_masses": {"300 K": [0.82, 0.83, 0.86, 1.0], "600 K": [0.9, 0.9, 0.91, 0.93], "900 K": [0.9, 0.9, 0.91, 0.85]}, "highest_power_factor_over_relaxation_time_1e10_W_per_m_K2_s": {"300 K": 1.3, "600 K": 3.1, "900 K": 3.0}, "doping_at_that_power_factor_per_cm3": {"300 K": 1e+21, "600 K": 1e+21, "900 K": 1e+21}, "seebeck_coefficient_at_that_power_factor_microvolt_per_K": {"300 K": 20, "600 K": 31, "900 K": 30}, "overlap_of_these_bands_eV": 0.4}, "ground_state": {"method": "r²SCAN", "program": "dft", "energy_above_hull_meV_per_atom": 14, "magnetic_order": "none"}, "notes_on_the_results": {"notes": ["The bands are r²SCAN's, corrected by a fit to HSE06's own levels at 57 k-points. Near the edges the fit misses a point that is left out of it by about 13 meV, on average.", "The bands have an overlap of 0.40 eV, against an overlap of 0.26 eV in r²SCAN with spin–orbit coupling. A narrow gap or an overlap can change much with the method, and these results with it.", "Within 0.3 eV of their top, the valence bands have maxima at the zone-boundary point k = (0.5, 0, 0) (one valley). Here k is in the reciprocal axes of the conventional cell. Valleys with a barrier of under 15 meV between them count as one.", "If the real crystal has a gap, even HSE06 may leave it too narrow or closed, since the structure was relaxed without one, which can move the bonds that set it.", "The undoped crystal's own electrons and holes change the coefficient by 10 μV/K or more up to 10²¹ per cm³ at 300 K, up to 10²¹ at 600 K and up to 10²¹ at 900 K, and the second set's often at heavier doping and lower temperature too. Those values hang on the overlap, and on giving electrons and holes the same relaxation time.", "The undoped values hang on the overlap, and the coefficient above all on the assumption that electrons and holes have the same relaxation time.", "The highest power factor is sought among the dopings of 10¹⁷ to 10²¹ per cm³ that give the coefficient the carriers' own sign, and leave the Fermi level within 0.5 eV of the overlap. At 300, 600 and 900 K it is still rising at one of those limits. At 300, 600 and 900 K its coefficient is under 100 μV/K in size, so the carriers' own conduction of heat would leave a poor thermoelectric."]}, "run_times": {"this_property": ["r²SCAN+SOC single point with band energies, 13 runs (11 atoms, 320 k-points): from 43 s (bands at 23 k-points) to 1.7 min (bands at 87 k-points) on 16 vCPUs (AMD EPYC), summing to 15 min.", "Gaussian-process model of a hybrid's correction to the bands, 4 runs: 3 to 6 s each on 4 vCPUs (AMD EPYC), summing to 17 s.", "HSE06+SOC single point with band energies, 7 runs (11 atoms, 45 k-points, bands at 6 k-points, light settings): 82 s to 2.0 min each on 32 vCPUs (AMD EPYC), summing to 13 min.", "BoltzTraP2, band interpolation and Boltzmann transport (11 atoms, 20 bands, 646 irreducible k-points): 44 s on 4 vCPUs (AMD EPYC).", "BoltzTraP2, band interpolation and search for valleys (11 atoms, 20 bands, 646 irreducible k-points): 27 s on 4 vCPUs (AMD EPYC).", "Together these used 11 vCPU-hours."]}}